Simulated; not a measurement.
{"formula": "C33H24N4", "space_group": "P1", "property": "Bader charges", "method": {"name": "r²SCAN+rVV10, with Bader's analysis of the density", "program": "our DFT code", "known_error": "In our tests on over 100 crystals, our DFT code's and VASP's mean charges of an element differed by 0.01 e in the median, and by about 0.3 e at most, in perchlorates, where our DFT code's match a calculation with all the electrons."}, "notes": ["Sites are numbered by element in the order of the structure's list, and are given only where an element's atoms differ by 0.05 e or more.", "A Bader charge is not an oxidation state: in a salt it's usually smaller, and in an alloy it also counts how the atoms share the space.", "Our own script averages the atoms' charges, and gives any maximum of the density on a bond between two like atoms of a non-metal or metalloid to those atoms.", "The remaining notes are on the crystal's structure and ground state.", "In a crystal of molecules, the gap in r²SCAN+rVV10 was typically 35 to 45% narrower than by G₀W₀ in our tests."], "structure": {"cell": {"a": 4.54, "b": 5.862, "c": 21.87, "alpha": 89.31, "beta": 88.36, "gamma": 78.7}, "sites": [["C", "1a", 0, 0, 0], ["C", "1a", 0.0155, 0.4119, 0.2755], ["C", "1a", 0.0191, 0.7161, 0.6233], ["C", "1a", 0.0428, 0.2378, 0.7902], ["C", "1a", 0.1175, 0.3829, 0.8336], ["C", "1a", 0.1192, 0.8553, 0.5772], ["C", "1a", 0.1911, 0.0029, 0.7878], ["C", "1a", 0.2778, 0.15, 0.489], ["C", "1a", 0.3263, 0.0259, 0.0792], ["C", "1a", 0.3408, 0.2978, 0.8762], ["C", "1a", 0.3523, 0.3083, 0.4415], ["C", "1a", 0.3579, 0.7707, 0.5355], ["C", "1a", 0.4097, 0.1777, 0.1212], ["C", "1a", 0.4091, 0.9155, 0.8287], ["C", "1a", 0.4301, 0.4408, 0.9208], ["C", "1a", 0.4402, 0.9175, 0.4922], ["C", "1a", 0.4726, 0.7919, 0.0806], ["C", "1a", 0.4876, 0.0591, 0.8746], ["C", "1a", 0.5317, 0.6225, 0.3493], ["C", "1a", 0.6265, 0.0989, 0.164], ["C", "1a", 0.6401, 0.7462, 0.3023], ["C", "1a", 0.6511, 0.3474, 0.9598], ["C", "1a", 0.6653, 0.3889, 0.3601], ["C", "1a", 0.6909, 0.7143, 0.1231], ["C", "1a", 0.6523, 0.0469, 0.6589], ["C", "1a", 0.7696, 0.8659, 0.1659], ["C", "1a", 0.7447, 0.186, 0.6144], ["C", "1a", 0.7749, 0.1066, 0.9565], ["C", "1a", 0.7891, 0.8099, 0.6633], ["C", "1a", 0.882, 0.6431, 0.2643], ["C", "1a", 0.9097, 0.2872, 0.3227], ["C", "1a", 0.9999, 0.7793, 0.2134], ["C", "1a", 0.9773, 0.0944, 0.5719], ["H", "1a", 0.0062, 0.5642, 0.8367], ["H", "1a", 0.0761, 0.9288, 0.2324], ["H", "1a", 0.0648, 0.8104, 0.9969], ["H", "1a", 0.1236, 0.5334, 0.626], ["H", "1a", 0.1975, 0.6701, 0.1919], ["H", "1a", 0.1307, 0.8909, 0.7531], ["H", "1a", 0.2064, 0.3301, 0.2471], ["H", "1a", 0.2003, 0.4781, 0.4399], ["H", "1a", 0.3008, 0.3594, 0.1191], ["H", "1a", 0.3254, 0.6235, 0.9222], ["H", "1a", 0.3432, 0.7083, 0.3775], ["H", "1a", 0.4158, 0.6691, 0.0485], ["H", "1a", 0.4759, 0.5914, 0.5382], ["H", "1a", 0.5231, 0.735, 0.8272], ["H", "1a", 0.4719, 0.1185, 0.6909], ["H", "1a", 0.5372, 0.9275, 0.295], ["H", "1a", 0.6252, 0.8627, 0.4599], ["H", "1a", 0.6894, 0.22, 0.196], ["H", "1a", 0.6424, 0.3685, 0.6105], ["H", "1a", 0.7373, 0.4496, 0.9933], ["H", "1a", 0.7108, 0.702, 0.6985], ["H", "1a", 0.8014, 0.5323, 0.1229], ["H", "1a", 0.8685, 0.3015, 0.7578], ["H", "1a", 1.0137, 0.1079, 0.3322], ["N", "1a", 0.0548, 0.2371, 0.5276], ["N", "1a", 0.1059, 0.1246, 0.0382], ["N", "1a", 0.581, 0.2443, 0.4057], ["N", "1a", 0.6975, 0.9655, 0.9155]], "relaxed_in": "r²SCAN+rVV10", "starting_structure": "a measured one from the Crystallography Open Database"}, "values": {"mean_charges_e": {"C": 0.11, "H": 0.06, "N": -1.28}, "charges_of_unlike_sites_e": {"C1": 0.72, "C2": -0.05, "C3": -0.03, "C4": -0.04, "C5": -0.04, "C6": -0.01, "C7": -0.04, "C8": 0.61, "C9": 0.44, "C10": -0.02, "C11": 0.72, "C12": -0.03, "C13": -0.04, "C14": -0.04, "C15": -0.03, "C16": -0.03, "C17": -0.05, "C18": 0.52, "C19": -0.04, "C20": -0.05, "C21": -0.03, "C22": -0.02, "C23": 0.44, "C24": -0.05, "C25": -0.04, "C26": -0.01, "C27": -0.04, "C28": 0.61, "C29": -0.05, "C30": -0.02, "C31": -0.04, "C32": 0.03, "C33": 0.52, "H1": 0.07, "H2": 0.03, "H3": 0.05, "H4": 0.06, "H5": 0.03, "H6": 0.06, "H7": 0.04, "H8": 0.06, "H9": 0.05, "H10": 0.08, "H11": 0.05, "H12": 0.05, "H13": 0.08, "H14": 0.05, "H15": 0.06, "H16": 0.04, "H17": 0.09, "H18": 0.05, "H19": 0.05, "H20": 0.09, "H21": 0.04, "H22": 0.06, "H23": 0.05, "H24": 0.06}, "mean_basin_volumes_Å3": {"C": 10.2, "H": 6.6, "N": 16.4}}, "ground_state": {"method": "r²SCAN+rVV10", "program": "our DFT code", "energy_above_hull_meV_per_atom": 195, "magnetic_order": "none"}, "notes_on_the_results": {"notes": ["The remaining notes are on the crystal's structure and ground state.", "Its volume ends 5% smaller than in the measured structure from which it began. The calculation leaves out thermal and zero-point expansion."]}, "run_times": {"this_property": ["Our DFT code, r²SCAN+rVV10 single point with Bader charges (61 atoms, 70 k-points): 55 s on 16 vCPUs (AMD EPYC)."]}}